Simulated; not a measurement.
{"formula": "TiW3", "space_group": "P4/mmm", "property": "surface energy and work function", "of": {"face": "(1 0 0)", "terminations": ["2 W, with TiW at 2.24 Å beneath it as cut", "TiW, with 2 W at 2.24 Å beneath it as cut"]}, "method": {"name": "r²SCAN on a slab", "program": "dft", "known_error": "In our r²SCAN tests, work functions were 0.2 eV too low on average and up to 0.7 (37 faces of 16 crystals), and five elements' mean surface energies within 21% of measurement; compounds' are untested."}, "notes": ["The surface stress is rough: in our test on one face of a metal, it went from 0.8 to 1.9 N/m with the mesh and the thickness.", "The cut breaks 28.4 Ti–W (2.74 to 3.17 Å) and 28.4 W–W (2.74 to 3.17 Å) bonds per nm², for the two new faces together.", "The slab's two sides differ, so its energy and stress are their means, and any pair of numbers is in the order of the terminations.", "The slab is bare and stoichiometric. A learned potential (PET-OMat) chose its cut and starting positions, from which r²SCAN relaxed it, with its middle held. A reconstruction may have been missed, and no other thickness was tried.", "The values leave out spin–orbit coupling."], "caution": "The crystal's structure or ground state is in some doubt; see the notes after the results.", "values": {"mean_surface_energy_J_per_m2": 3.05, "work_function_eV": [4.99, 4.71], "mean_tensile_surface_stress_averaged_over_directions_N_per_m": 4.2, "outer_atoms_move_out_from_slab_middle_A": [{"W": -0.05}, {"Ti": -0.04, "W": -0.07}]}, "structure": {"cell": {"a": 4.479, "c": 3.147}, "sites": [["Ti", "1a", 0, 0, 0], ["W", "1c", 0.5, 0.5, 0], ["W", "2e", 0, 0.5, 0.5]], "relaxed_in": "r²SCAN", "starting_structure": "a calculated one from the Alexandria database", "slab": {"atoms": 12, "thickness_A": 13.4, "surface_cell": {"a": 3.15, "b": 4.48, "gamma": 90.0}}}, "ground_state": {"method": "r²SCAN", "program": "dft", "energy_above_hull_meV_per_atom": 59, "magnetic_order": "none"}, "notes_on_the_results": {"notes": ["The remaining notes are on the crystal's structure and ground state.", "Another structure of this formula, one built by analogy with a form of TiMo₃, in space group Immm, lies 36 meV per atom below the crystal."]}, "run_times": {"this_property": ["The learned potential PET-OMat, first guess at the structure, which DFT may not use (4 atoms): 7 s on 4 vCPUs (Intel Xeon).", "The learned potential PET-OMat, screening and relaxations of candidate slabs, 4 runs (at most 112 atoms): from 19 s (1 face) to 93 s (13 faces) on 16 vCPUs (Intel Xeon), summing to 2.7 min.", "r²SCAN relaxation in a fixed cell, 4 runs (cell with vacuum): from 16 s (12 atoms, 108 k-points, 4 steps) to 3.0 min (40 atoms, 36 k-points, 11 steps) on 16 vCPUs (AMD EPYC), summing to 4.8 min.", "r²SCAN single point, 5 runs: from 20 s (8 atoms, 1,890 k-points) to 1.7 min (40 atoms, 90 k-points, cell with vacuum) on 16 vCPUs (AMD EPYC), summing to 3.5 min.", "r²SCAN single point, 3 runs (4 atoms): from 15 s (3,549 k-points) to 38 s (3,402 k-points) on 4 vCPUs (AMD EPYC), summing to 77 s.", "Together these used 3.0 vCPU-hours.", "These runs were for 4 cuts of its faces together."]}}